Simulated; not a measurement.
{"formula": "CuPt4S8", "space_group": "R-3m", "property": "plasma frequency and Fermi velocity", "method": {"name": "r²SCAN", "program": "The DFT code and BoltzTraP2 26.3.1", "known_error": "In our tests on 28 metals, its plasma frequencies missed the measured ones by 13% in the median and were mostly too high, most of all in the magnets Fe and FeSn, at 1.7 and 2.6 times the measured."}, "notes": ["BoltzTraP2 interpolated the bands from 231 irreducible k-points. The sums over the Fermi surface are at 300 K, without spin–orbit coupling. The plasma frequency is Drude's, unscreened. All electrons are taken to have one mean free path λ, which isn't calculated. Correlations that make electrons heavier are left out."], "values": {"plasma_frequency_eV": 2.62, "rms_fermi_velocity_1e5_m_per_s": 5.21, "resistivity_times_mean_free_path_1e-16_ohm_m2": 41.4, "lowest_plasma_frequency_eV": 1.89, "highest_plasma_frequency_eV": 2.92, "resistivity_times_mean_free_path_along_best_axis_1e-16_ohm_m2": 33.6, "resistivity_times_mean_free_path_along_worst_axis_1e-16_ohm_m2": 77.4}, "structure": {"cell": {"a": 7.082, "c": 17.13}, "sites": [["Cu", "3a", 0, 0, 0], ["Pt", "3b", 0, 0, 0.5], ["Pt", "9d", 0.5, 0, 0.5], ["S", "6c", 0, 0, 0.2396], ["S", "18h", 0.1604, 0.8396, 0.0921]], "relaxed_in": "r²SCAN", "starting_structure": "a calculated one from the Alexandria database"}, "ground_state": {"method": "r²SCAN", "program": "dft", "energy_above_hull_meV_per_atom": 78, "magnetic_order": "none"}, "notes_on_the_results": {"notes": ["The plasma frequency is 2.92 eV in the ab plane and 1.89 along c, with a root mean square of 2.62. On their own k-mesh, these sums have 0.18 states per eV and atom at the Fermi level.", "The resistivity times λ is 33.6 × 10⁻¹⁶ Ω m² in the ab plane and 77.4 along c, with a harmonic mean of 41.4."]}, "run_times": {"this_property": ["r²SCAN single point with band energies, 5 runs (13 atoms, 6×6×6 k-mesh): from 7 s (bands at 44 k-points) to 35 s (bands at 320 k-points) on 16 vCPUs (AMD EPYC), summing to 88 s.", "BoltzTraP2, band interpolation and Boltzmann transport, 3 runs (13 atoms, 4 bands): from 4 s (44 irreducible k-points) to 5 s (231 irreducible k-points) on 4 vCPUs (Intel Xeon), summing to 13 s.", "Together these used 24 vCPU-minutes."]}}